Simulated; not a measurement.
{"formula": "Ca3LaAs3", "space_group": "P2_13", "property": "electric field gradients and quadrupole couplings", "method": {"name": "r²SCAN+rVV10", "program": "dft", "known_error": "In our tests on 74 crystals, 83 quadrupole couplings of various elements lay typically 10% from the measured ones, and within 25% four times in five, though small ones can be far off."}, "notes": ["The gradients are for atoms at rest. Vzz is the tensor's principal value of largest size. A coupling is the size of eQVzz/h, for the isotope's tabulated quadrupole moment Q (Stone, IAEA, INDC(NDS)-0833, 2021). A site's number counts its element's sites in the structure's order.", "The remaining notes are on the crystal's structure and ground state.", "The gap in r²SCAN+rVV10 is typically 20 to 30% too narrow, by our tests."], "structure": {"cell": {"a": 9.005}, "sites": [["Ca", "4a", 0.0665, 0.0665, 0.0665], ["Ca", "4a", 0.5704, 0.5704, 0.5704], ["Ca", "4a", 0.8146, 0.8146, 0.8146], ["La", "4a", 0.3165, 0.3165, 0.3165], ["As", "12b", 0.0006, 0.7499, 0.1237]], "relaxed_in": "r²SCAN+rVV10", "starting_structure": "a calculated one from the Alexandria database"}, "values": {"sites": {"Ca1": {"Vzz_1e21_V_per_m2": -0.63, "asymmetry": 0.0, "isotope": "43Ca", "quadrupole_coupling_size_MHz": 0.622, "highest_NQR_line_MHz": 0.133}, "Ca2": {"Vzz_1e21_V_per_m2": -0.7, "asymmetry": 0.0, "isotope": "43Ca", "quadrupole_coupling_size_MHz": 0.695, "highest_NQR_line_MHz": 0.149}, "Ca3": {"Vzz_1e21_V_per_m2": -0.57, "asymmetry": 0.0, "isotope": "43Ca", "quadrupole_coupling_size_MHz": 0.559, "highest_NQR_line_MHz": 0.12}, "La": {"Vzz_1e21_V_per_m2": -4.95, "asymmetry": 0.0, "isotope": "139La", "quadrupole_coupling_size_MHz": 24.7, "highest_NQR_line_MHz": 5.29}, "As": {"Vzz_1e21_V_per_m2": 5.96, "asymmetry": 0.8, "Vzz_axis": "at 71° to its shortest bond (to Ca)", "isotope": "75As", "quadrupole_coupling_size_MHz": 44.8, "highest_NQR_line_MHz": 24.7}}}, "ground_state": {"method": "r²SCAN+rVV10", "program": "dft", "energy_above_hull_meV_per_atom": 0, "magnetic_order": "none"}, "notes_on_the_results": {"notes": ["By Löwdin's projections, As's p orbital along the axis of Vzz holds 1.37 electrons, and the two across it 1.40 each on average. These counts move charge from anions to cations, so they compare only between sites with like neighbours, and to about 0.03 electron. In our tests an imbalance of under 0.2 electron followed the gradient poorly."]}, "run_times": {"this_property": ["r²SCAN+rVV10 single point with electric field gradients (28 atoms, 54 k-points): 19 s on 16 vCPUs (AMD EPYC).", "r²SCAN+rVV10 single point (28 atoms, 54 k-points): 26 s on 16 vCPUs (AMD EPYC).", "Together these used 12 vCPU-minutes."]}}